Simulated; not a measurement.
{"material": "amorphous Ga₀.₆Si₀.₄O₁.₀₃N₀.₄₄ on GaN", "family": "amorphous insulators on GaN and silicon carbide", "design": {"channel": "GaN", "host": "Ga", "guest": "Si", "share": 0.4, "nitrogen": 0.3}, "what": "one periodic stack of amorphous Ga₀.₆Si₀.₄O₁.₀₃N₀.₄₄ and GaN(0001), with two interfaces", "formula": "Ga153H18N147O62Si22", "method": "Quenched from the melt with the learned potential PET-MAD, and partly relaxed in r²SCAN with the channel's inner planes held. The barriers use this stack's line-up, HSE06 edges for the channel, and dielectric-dependent PBE0 edges for the vibrating glass. The channel is two mirrored halves, whose backs are capped with hydrogen and face each other across a gap.", "check_against_measurements": {"summary": "Barriers for holes were compared with 18 photoemission values from three groups, mostly of simple oxides on GaN. A change of insulator within one group's values was 0.63 eV off, against 1.03 eV for predicting no change, but among the metal oxides alone it was hardly better than predicting no change. Barriers for electrons failed the same check (1.6 eV off, no better than no change), and oxynitrides, the interface's own dipole and the other properties are unchecked.", "properties": {"barrier for holes": {"bar": "missed, with an error in a change of 0.63 eV, where 0.5 was allowed and predicting no change gives 1.03", "least_change_taken_as_resolved": "0.65 eV"}}, "failed": {"barrier for electrons": "an error in a change of 1.63 eV, against a bar of 0.50 and 1.60 for predicting no change"}}, "known_limit": "Against 12 measured cases on GaN and SiC, ten of this method's conduction edges were within about 0.8 eV, as often high as low. MgO's was about 3 eV too low, and that of an oxide of Al and Ti 1.5 eV too high. So a change in the barrier for electrons between insulators was no better than predicting none.", "caveats": ["By our own rule, a cell is partly crystallised if its cations' strongest Bragg peak is over half a perfect crystal's. Glassy ones have 0.15 to 0.4 of it, and some lie between.", "The hybrid's gaps of these glasses can miss those of real films by about 2 eV either way. Silica's is 9.9 eV against a measured 8.9 (Afanas'ev and Stesmans, 2000), and MgO's barriers on GaN are 2.3 eV for holes and 0.1 for electrons, against a measured 1.2 and 2.8 (Supardan and colleagues, 2019)."], "against_photoemission": "This very pair wasn't compared. In the check's Ga₂O₃ on GaN, the insulator's conduction edge over the channel's valence edge is 0.38 eV below one group's measured value, and the barrier for holes is within 0.1 eV of one group's measured value. Nitrogen moves the valence edge, and this design may miss by another amount.", "quench_ps": 13.8, "partly_crystallised": false, "strongest_bragg_peak_of_the_cations": 0.231, "barriers_ev": {"electrons": 1.635, "holes": 0.04}, "r2scan_gap_at_one_k_point_ev": 1.032, "largest_force_left_ev_angstrom": 0.047, "structure_from_learned_potential": {"lattice_angstrom": [[9.567, 5.524, 0.0], [-9.567, 5.524, 0.0], [0.0, 0.0, 48.429]], "sites_fractional": [["Ga", 0.9989, 0.4952, 0.5766], ["Ga", 0.1609, 0.8283, 0.5779], ["Ga", 0.9996, 0.9974, 0.5765], ["Ga", 0.1695, 0.3359, 0.5818], ["Ga", 0.3298, 0.6686, 0.5779], ["Ga", 0.3262, 0.1565, 0.5805], ["Ga", 0.4992, 0.5006, 0.58], ["Ga", 0.6667, 0.8329, 0.5786], ["Ga", 0.4947, 0.992, 0.579], ["Ga", 0.6631, 0.3257, 0.5818], ["Ga", 0.831, 0.6628, 0.579], ["Ga", 0.8343, 0.1621, 0.5775], ["N", 0.1612, 0.6635, 0.5642], ["N", 0.3277, 0.9959, 0.565], ["N", 0.1666, 0.1682, 0.5669], ["N", 0.3322, 0.4993, 0.5663], ["N", 0.5014, 0.8309, 0.5651], ["N", 0.4967, 0.3281, 0.5681], ["N", 0.6662, 0.6646, 0.5665], ["N", 0.8334, 0.9975, 0.5646], ["N", 0.6659, 0.1625, 0.5671], ["N", 0.8272, 0.4932, 0.5667], ["N", 0.9948, 0.8286, 0.5653], ["N", 0.0019, 0.3291, 0.5661], ["Ga", 0.1666, 0.6668, 0.5247], ["Ga", 0.3327, 0.0, 0.5254], ["Ga", 0.1677, 0.1682, 0.526], ["Ga", 0.3331, 0.4997, 0.5261], ["Ga", 0.5004, 0.8332, 0.5253], ["Ga", 0.4996, 0.3325, 0.5268], ["Ga", 0.6663, 0.6663, 0.5259], ["Ga", 0.8329, 0.9993, 0.5248], ["Ga", 0.6662, 0.1663, 0.5261], ["Ga", 0.8316, 0.4987, 0.5259], ["Ga", 0.9994, 0.8323, 0.5251], ["Ga", 0.0013, 0.3326, 0.5256], ["N", 0.0, 0.5, 0.5125], ["N", 0.1667, 0.8333, 0.5125], ["N", 0.0, 0.0, 0.5125], ["N", 0.1667, 0.3333, 0.5125], ["N", 0.3333, 0.6667, 0.5125], ["N", 0.3333, 0.1667, 0.5125], ["N", 0.5, 0.5, 0.5125], ["N", 0.6667, 0.8333, 0.5125], ["N", 0.5, 0.0, 0.5125], ["N", 0.6667, 0.3333, 0.5125], ["N", 0.8333, 0.6667, 0.5125], ["N", 0.8333, 0.1667, 0.5125], ["Ga", 0.0, 0.5, 0.4721], ["Ga", 0.1667, 0.8333, 0.4721], ["Ga", 0.0, 0.0, 0.4721], ["Ga", 0.1667, 0.3333, 0.4721], ["Ga", 0.3333, 0.6667, 0.4721], ["Ga", 0.3333, 0.1667, 0.4721], ["Ga", 0.5, 0.5, 0.4721], ["Ga", 0.6667, 0.8333, 0.4721], ["Ga", 0.5, 0.0, 0.4721], ["Ga", 0.6667, 0.3333, 0.4721], ["Ga", 0.8333, 0.6667, 0.4721], ["Ga", 0.8333, 0.1667, 0.4721], ["N", 0.1667, 0.6667, 0.4589], ["N", 0.3333, 1.0, 0.4589], ["N", 0.1667, 0.1667, 0.4589], ["N", 0.3333, 0.5, 0.4589], ["N", 0.5, 0.8333, 0.4589], ["N", 0.5, 0.3333, 0.4589], ["N", 0.6667, 0.6667, 0.4589], ["N", 0.8333, 1.0, 0.4589], ["N", 0.6667, 0.1667, 0.4589], ["N", 0.8333, 0.5, 0.4589], ["N", 0.0, 0.8333, 0.4589], ["N", 1.0, 0.3333, 0.4589], ["Ga", 0.1667, 0.6667, 0.4185], ["Ga", 0.3333, 1.0, 0.4185], ["Ga", 0.1667, 0.1667, 0.4185], ["Ga", 0.3333, 0.5, 0.4185], ["Ga", 0.5, 0.8333, 0.4185], ["Ga", 0.5, 0.3333, 0.4185], ["Ga", 0.6667, 0.6667, 0.4185], ["Ga", 0.8333, 1.0, 0.4185], ["Ga", 0.6667, 0.1667, 0.4185], ["Ga", 0.8333, 0.5, 0.4185], ["Ga", 0.0, 0.8333, 0.4185], ["Ga", 1.0, 0.3333, 0.4185], ["N", 0.0, 0.5, 0.4053], ["N", 0.1667, 0.8333, 0.4053], ["N", 0.0, 0.0, 0.4053], ["N", 0.1667, 0.3333, 0.4053], ["N", 0.3333, 0.6667, 0.4053], ["N", 0.3333, 0.1667, 0.4053], ["N", 0.5, 0.5, 0.4053], ["N", 0.6667, 0.8333, 0.4053], ["N", 0.5, 0.0, 0.4053], ["N", 0.6667, 0.3333, 0.4053], ["N", 0.8333, 0.6667, 0.4053], ["N", 0.8333, 0.1667, 0.4053], ["Ga", 0.0, 0.5, 0.3648], ["Ga", 0.1667, 0.8333, 0.3648], ["Ga", 0.0, 0.0, 0.3648], ["Ga", 0.1667, 0.3333, 0.3648], ["Ga", 0.3333, 0.6667, 0.3648], ["Ga", 0.3333, 0.1667, 0.3648], ["Ga", 0.5, 0.5, 0.3648], ["Ga", 0.6667, 0.8333, 0.3648], ["Ga", 0.5, 0.0, 0.3648], ["Ga", 0.6667, 0.3333, 0.3648], ["Ga", 0.8333, 0.6667, 0.3648], ["Ga", 0.8333, 0.1667, 0.3648], ["N", 0.1667, 0.6667, 0.3516], ["N", 0.3333, 1.0, 0.3516], ["N", 0.1667, 0.1667, 0.3516], ["N", 0.3333, 0.5, 0.3516], ["N", 0.5, 0.8333, 0.3516], ["N", 0.5, 0.3333, 0.3516], ["N", 0.6667, 0.6667, 0.3516], ["N", 0.8333, 1.0, 0.3516], ["N", 0.6667, 0.1667, 0.3516], ["N", 0.8333, 0.5, 0.3516], ["N", 0.0, 0.8333, 0.3516], ["N", 1.0, 0.3333, 0.3516], ["H", 0.3333, 1.0, 0.3306], ["H", 0.1667, 0.1667, 0.3306], ["H", 0.3333, 0.5, 0.3306], ["H", 0.5, 0.8333, 0.3306], ["H", 0.6667, 0.6667, 0.3306], ["H", 0.6667, 0.1667, 0.3306], ["H", 0.8333, 0.5, 0.3306], ["H", 0.0, 0.8333, 0.3306], ["H", 1.0, 0.3333, 0.3306], ["Ga", 0.0108, 0.511, 0.9955], ["Ga", 0.1673, 0.8401, 0.0017], ["Ga", 0.9965, 0.9983, 0.0027], ["Ga", 0.1694, 0.334, 0.0055], ["Ga", 0.338, 0.672, 0.0005], ["Ga", 0.3402, 0.1647, 0.9959], ["Ga", 0.504, 0.5019, 0.9975], ["Ga", 0.6625, 0.831, 0.0027], ["Ga", 0.5061, 0.0079, 0.9993], ["Ga", 0.681, 0.3453, 0.998], ["Ga", 0.837, 0.6688, 0.0022], ["Ga", 0.833, 0.1691, 0.0007], ["N", 0.1718, 0.6722, 0.0124], ["N", 0.3373, 0.0023, 0.0134], ["N", 0.1695, 0.1665, 0.0119], ["N", 0.3364, 0.5023, 0.0128], ["N", 0.4977, 0.8377, 0.0144], ["N", 0.5054, 0.3366, 0.0107], ["N", 0.6683, 0.6646, 0.0136], ["N", 0.832, 0.0028, 0.0144], ["N", 0.671, 0.1743, 0.0135], ["N", 0.8462, 0.5082, 0.0135], ["N", 0.9993, 0.8349, 0.0155], ["N", 0.0036, 0.3397, 0.0112], ["Ga", 0.1668, 0.6669, 0.0531], ["Ga", 0.3347, 0.0009, 0.0533], ["Ga", 0.1682, 0.1654, 0.0538], ["Ga", 0.3359, 0.502, 0.054], ["Ga", 0.4991, 0.8347, 0.0541], ["Ga", 0.5011, 0.3336, 0.0519], ["Ga", 0.6667, 0.6657, 0.0539], ["Ga", 0.8327, 0.0004, 0.0543], ["Ga", 0.6664, 0.1676, 0.0534], ["Ga", 0.8349, 0.5003, 0.0534], ["Ga", 0.9997, 0.8327, 0.0549], ["Ga", 0.9989, 0.3348, 0.0535], ["N", 0.0, 0.5, 0.0668], ["N", 0.1667, 0.8333, 0.0668], ["N", 0.0, 0.0, 0.0668], ["N", 0.1667, 0.3333, 0.0668], ["N", 0.3333, 0.6667, 0.0668], ["N", 0.3333, 0.1667, 0.0668], ["N", 0.5, 0.5, 0.0668], ["N", 0.6667, 0.8333, 0.0668], ["N", 0.5, 0.0, 0.0668], ["N", 0.6667, 0.3333, 0.0668], ["N", 0.8333, 0.6667, 0.0668], ["N", 0.8333, 0.1667, 0.0668], ["Ga", 0.0, 0.5, 0.1073], ["Ga", 0.1667, 0.8333, 0.1073], ["Ga", 0.0, 0.0, 0.1073], ["Ga", 0.1667, 0.3333, 0.1073], ["Ga", 0.3333, 0.6667, 0.1073], ["Ga", 0.3333, 0.1667, 0.1073], ["Ga", 0.5, 0.5, 0.1073], ["Ga", 0.6667, 0.8333, 0.1073], ["Ga", 0.5, 0.0, 0.1073], ["Ga", 0.6667, 0.3333, 0.1073], ["Ga", 0.8333, 0.6667, 0.1073], ["Ga", 0.8333, 0.1667, 0.1073], ["N", 0.1667, 0.6667, 0.1205], ["N", 0.3333, 1.0, 0.1205], ["N", 0.1667, 0.1667, 0.1205], ["N", 0.3333, 0.5, 0.1205], ["N", 0.5, 0.8333, 0.1205], ["N", 0.5, 0.3333, 0.1205], ["N", 0.6667, 0.6667, 0.1205], ["N", 0.8333, 1.0, 0.1205], ["N", 0.6667, 0.1667, 0.1205], ["N", 0.8333, 0.5, 0.1205], ["N", 0.0, 0.8333, 0.1205], ["N", 1.0, 0.3333, 0.1205], ["Ga", 0.1667, 0.6667, 0.1609], ["Ga", 0.3333, 1.0, 0.1609], ["Ga", 0.1667, 0.1667, 0.1609], ["Ga", 0.3333, 0.5, 0.1609], ["Ga", 0.5, 0.8333, 0.1609], ["Ga", 0.5, 0.3333, 0.1609], ["Ga", 0.6667, 0.6667, 0.1609], ["Ga", 0.8333, 1.0, 0.1609], ["Ga", 0.6667, 0.1667, 0.1609], ["Ga", 0.8333, 0.5, 0.1609], ["Ga", 0.0, 0.8333, 0.1609], ["Ga", 1.0, 0.3333, 0.1609], ["N", 0.0, 0.5, 0.1741], ["N", 0.1667, 0.8333, 0.1741], ["N", 0.0, 0.0, 0.1741], ["N", 0.1667, 0.3333, 0.1741], ["N", 0.3333, 0.6667, 0.1741], ["N", 0.3333, 0.1667, 0.1741], ["N", 0.5, 0.5, 0.1741], ["N", 0.6667, 0.8333, 0.1741], ["N", 0.5, 0.0, 0.1741], ["N", 0.6667, 0.3333, 0.1741], ["N", 0.8333, 0.6667, 0.1741], ["N", 0.8333, 0.1667, 0.1741], ["Ga", 0.0, 0.5, 0.2145], ["Ga", 0.1667, 0.8333, 0.2145], ["Ga", 0.0, 0.0, 0.2145], ["Ga", 0.1667, 0.3333, 0.2145], ["Ga", 0.3333, 0.6667, 0.2145], ["Ga", 0.3333, 0.1667, 0.2145], ["Ga", 0.5, 0.5, 0.2145], ["Ga", 0.6667, 0.8333, 0.2145], ["Ga", 0.5, 0.0, 0.2145], ["Ga", 0.6667, 0.3333, 0.2145], ["Ga", 0.8333, 0.6667, 0.2145], ["Ga", 0.8333, 0.1667, 0.2145], ["N", 0.1667, 0.6667, 0.2277], ["N", 0.3333, 1.0, 0.2277], ["N", 0.1667, 0.1667, 0.2277], ["N", 0.3333, 0.5, 0.2277], ["N", 0.5, 0.8333, 0.2277], ["N", 0.5, 0.3333, 0.2277], ["N", 0.6667, 0.6667, 0.2277], ["N", 0.8333, 1.0, 0.2277], ["N", 0.6667, 0.1667, 0.2277], ["N", 0.8333, 0.5, 0.2277], ["N", 0.0, 0.8333, 0.2277], ["N", 1.0, 0.3333, 0.2277], ["H", 0.3333, 1.0, 0.2488], ["H", 0.1667, 0.1667, 0.2488], ["H", 0.3333, 0.5, 0.2488], ["H", 0.5, 0.8333, 0.2488], ["H", 0.6667, 0.6667, 0.2488], ["H", 0.6667, 0.1667, 0.2488], ["H", 0.8333, 0.5, 0.2488], ["H", 0.0, 0.8333, 0.2488], ["H", 1.0, 0.3333, 0.2488], ["O", 0.9656, 0.4426, 0.8468], ["Ga", 0.8798, 0.0789, 0.7475], ["Ga", 0.251, 0.4674, 0.7879], ["O", 0.3316, 0.1415, 0.9597], ["Ga", 0.9503, 0.7682, 0.8122], ["Ga", 0.306, 0.5488, 0.8846], ["Ga", 0.1599, 0.7947, 0.6867], ["O", 0.1189, 0.4063, 0.6873], ["N", 0.4712, 0.633, 0.8658], ["N", 0.1437, 0.9257, 0.7359], ["N", 0.0475, 0.561, 0.956], ["N", 0.7535, 0.3761, 0.9617], ["Si", 0.5023, 0.0038, 0.6917], ["O", 0.3425, 0.9363, 0.7074], ["O", 0.4567, 0.3688, 0.6656], ["O", 0.6356, 0.2876, 0.6209], ["Ga", 0.2565, 0.0385, 0.8173], ["O", 0.781, 0.508, 0.86], ["Si", 0.9908, 0.8403, 0.9517], ["O", 0.908, 0.4327, 0.7114], ["O", 0.9012, 0.5792, 0.8107], ["Si", 0.2127, 0.6552, 0.9393], ["Ga", 0.7187, 0.3231, 0.6571], ["Ga", 0.3445, 0.5565, 0.6324], ["N", 0.2812, 0.6108, 0.815], ["O", 0.6957, 0.6307, 0.8938], ["Ga", 0.8705, 0.8729, 0.6831], ["Ga", 0.2051, 0.6422, 0.7474], ["Ga", 0.692, 0.1982, 0.9459], ["Si", 0.8918, 0.3942, 0.7449], ["O", 0.4081, 0.0834, 0.9071], ["N", 0.3108, 0.6819, 0.6159], ["O", 0.3111, 0.2232, 0.8723], ["O", 0.5247, 0.0475, 0.9617], ["O", 0.8189, 0.1449, 0.9623], ["O", 0.112, 0.9017, 0.7948], ["Ga", 0.9951, 0.6333, 0.6313], ["O", 0.4306, 0.1059, 0.7508], ["O", 0.8723, 0.672, 0.9603], ["O", 0.726, 0.491, 0.6652], ["O", 0.5304, 0.7057, 0.9159], ["N", 0.2629, 0.2083, 0.6954], ["Ga", 0.7764, 0.5477, 0.7794], ["Si", 0.4805, 0.3591, 0.7979], ["O", 0.9899, 0.0339, 0.8752], ["O", 0.1599, 0.649, 0.7093], ["N", 0.5122, 0.1514, 0.6727], ["N", 0.6301, 0.8203, 0.9652], ["N", 0.5519, 0.0183, 0.8105], ["Ga", 0.6713, 0.5938, 0.6399], ["O", 0.2772, 0.8169, 0.9332], ["N", 0.8748, 0.0444, 0.8245], ["Si", 0.3093, 0.9568, 0.7414], ["Si", 0.4529, 0.5977, 0.7384], ["Ga", 0.615, 0.5156, 0.693], ["O", 0.9815, 0.4734, 0.6148], ["Si", 0.5665, 0.165, 0.8275], ["Si", 0.9722, 0.0027, 0.9089], ["O", 0.0865, 0.3186, 0.8048], ["Si", 0.6914, 0.7705, 0.7772], ["Ga", 0.0011, 0.3297, 0.6348], ["Ga", 0.294, 0.3045, 0.842], ["N", 0.1935, 0.3831, 0.8634], ["Ga", 0.1223, 0.4565, 0.8355], ["O", 0.8545, 0.536, 0.9138], ["Si", 0.8689, 0.937, 0.8514], ["N", 0.3049, 0.1388, 0.6222], ["O", 0.9922, 0.9893, 0.6161], ["N", 0.4925, 0.5096, 0.6196], ["O", 0.931, 0.9857, 0.716], ["Ga", 0.6918, 0.9726, 0.808], ["O", 0.5472, 0.9097, 0.6735], ["O", 0.8785, 0.2425, 0.7476], ["O", 0.1558, 0.14, 0.8223], ["O", 0.3426, 0.6532, 0.9601], ["O", 0.6807, 0.1786, 0.9092], ["O", 0.5555, 0.3376, 0.71], ["N", 0.4549, 0.97, 0.6163], ["Si", 0.5544, 0.1876, 0.8933], ["O", 0.2977, 0.8448, 0.6608], ["O", 0.497, 0.5358, 0.9605], ["O", 0.7216, 0.3046, 0.8215], ["N", 0.7081, 0.9295, 0.7637], ["N", 0.2947, 0.5332, 0.7525], ["O", 0.2739, 0.8941, 0.8303], ["O", 0.835, 0.6464, 0.6185], ["Ga", 0.167, 0.2322, 0.8877], ["O", 0.8649, 0.0032, 0.6606], ["Ga", 0.1215, 0.0341, 0.7079], ["O", 0.4918, 0.7446, 0.7214], ["O", 0.2119, 0.5652, 0.9126], ["O", 0.9131, 0.8232, 0.8437], ["Ga", 0.3433, 0.3201, 0.6325], ["O", 0.3791, 0.5757, 0.6698], ["O", 0.7197, 0.8555, 0.8681], ["O", 0.632, 0.4886, 0.8045], ["N", 0.1871, 0.3604, 0.6237], ["O", 0.9363, 0.9414, 0.966], ["O", 0.8746, 0.1497, 0.6161], ["N", 0.017, 0.0881, 0.7717], ["Ga", 0.5324, 0.7441, 0.6827], ["Si", 0.0255, 0.1425, 0.8048], ["Si", 0.837, 0.4537, 0.835], ["N", 0.749, 0.4037, 0.756], ["O", 0.0356, 0.6061, 0.6672], ["Si", 0.4292, 0.2421, 0.6877], ["N", 0.4388, 0.2052, 0.8151], ["O", 0.0294, 0.5213, 0.7604], ["O", 0.4503, 0.3461, 0.7654], ["O", 0.5947, 0.3533, 0.8963], ["Si", 0.8517, 0.9963, 0.6281], ["N", 0.1463, 0.8125, 0.6178], ["O", 0.5989, 0.0469, 0.7193], ["Ga", 0.2807, 0.3981, 0.6921], ["O", 0.8825, 0.325, 0.6618], ["O", 0.1332, 0.8722, 0.966], ["N", 0.0628, 0.8985, 0.6748], ["Si", 0.7297, 0.5041, 0.8913], ["Si", 0.6149, 0.7148, 0.8862], ["Si", 0.0422, 0.4995, 0.6915], ["N", 0.6857, 0.7026, 0.6767], ["Ga", 0.0229, 0.9225, 0.764], ["Ga", 0.4635, 0.6531, 0.8283], ["Ga", 0.3652, 0.8531, 0.8043], ["Ga", 0.4671, 0.1224, 0.6331], ["Si", 0.5088, 0.679, 0.9492], ["O", 0.8152, 0.96, 0.9158], ["O", 0.0893, 0.1557, 0.9201], ["O", 0.4499, 0.4965, 0.7135], ["Si", 0.3128, 0.8248, 0.6284], ["O", 0.0023, 0.8776, 0.9192], ["O", 0.5901, 0.6383, 0.7567], ["N", 0.8425, 0.7537, 0.7776], ["Si", 0.8807, 0.525, 0.9464], ["N", 0.6128, 0.7706, 0.8071], ["O", 0.7135, 0.8626, 0.6159], ["O", 0.5566, 0.1503, 0.8608], ["Ga", 0.5611, 0.2891, 0.7477], ["Ga", 0.5442, 0.9088, 0.7459], ["Ga", 0.7804, 0.9706, 0.9509], ["O", 0.3738, 0.4161, 0.8106], ["Ga", 0.3559, 0.0091, 0.941], ["Ga", 0.1308, 0.9644, 0.6367], ["N", 0.3408, 0.8356, 0.7603]]}, "structure_after_r2scan": {"lattice_angstrom": [[9.567, 5.524, 0.0], [-9.567, 5.524, 0.0], [0.0, 0.0, 48.429]], "sites_fractional": [["Ga", 0.9988, 0.4954, 0.5772], ["Ga", 0.1606, 0.8282, 0.5782], ["Ga", 0.9997, 0.9977, 0.577], ["Ga", 0.1695, 0.3362, 0.5823], ["Ga", 0.3296, 0.6684, 0.5783], ["Ga", 0.3261, 0.1566, 0.5809], ["Ga", 0.4996, 0.5013, 0.5804], ["Ga", 0.6674, 0.8334, 0.5788], ["Ga", 0.4948, 0.9922, 0.5794], ["Ga", 0.6629, 0.3258, 0.5821], ["Ga", 0.8312, 0.6632, 0.5795], ["Ga", 0.8348, 0.1624, 0.5779], ["N", 0.1611, 0.6636, 0.5643], ["N", 0.3275, 0.9961, 0.5652], ["N", 0.1665, 0.1684, 0.5671], ["N", 0.3323, 0.4997, 0.5665], ["N", 0.5016, 0.831, 0.5653], ["N", 0.4968, 0.3284, 0.5682], ["N", 0.6668, 0.6652, 0.5666], ["N", 0.834, 0.998, 0.5646], ["N", 0.6662, 0.1627, 0.5673], ["N", 0.8272, 0.4934, 0.5669], ["N", 0.9949, 0.829, 0.5655], ["N", 0.0021, 0.3297, 0.5662], ["Ga", 0.1664, 0.6668, 0.525], ["Ga", 0.3325, 0.0, 0.5256], ["Ga", 0.1678, 0.1682, 0.5263], ["Ga", 0.333, 0.4997, 0.5263], ["Ga", 0.5004, 0.8333, 0.5255], ["Ga", 0.4995, 0.3324, 0.527], ["Ga", 0.6665, 0.6664, 0.526], ["Ga", 0.8331, 0.9996, 0.525], ["Ga", 0.6662, 0.1664, 0.5263], ["Ga", 0.8317, 0.4987, 0.5261], ["Ga", 0.9994, 0.8323, 0.5253], ["Ga", 0.0014, 0.3328, 0.5258], ["N", 0.0, 0.5, 0.5125], ["N", 0.1667, 0.8333, 0.5125], ["N", 0.0, 0.0, 0.5125], ["N", 0.1667, 0.3333, 0.5125], ["N", 0.3333, 0.6667, 0.5125], ["N", 0.3333, 0.1667, 0.5125], ["N", 0.5, 0.5, 0.5125], ["N", 0.6667, 0.8333, 0.5125], ["N", 0.5, 0.0, 0.5125], ["N", 0.6667, 0.3333, 0.5125], ["N", 0.8333, 0.6667, 0.5125], ["N", 0.8333, 0.1667, 0.5125], ["Ga", 0.0, 0.5, 0.4721], ["Ga", 0.1667, 0.8333, 0.4721], ["Ga", 0.0, 0.0, 0.4721], ["Ga", 0.1667, 0.3333, 0.4721], ["Ga", 0.3333, 0.6667, 0.4721], ["Ga", 0.3333, 0.1667, 0.4721], ["Ga", 0.5, 0.5, 0.4721], ["Ga", 0.6667, 0.8333, 0.4721], ["Ga", 0.5, 0.0, 0.4721], ["Ga", 0.6667, 0.3333, 0.4721], ["Ga", 0.8333, 0.6667, 0.4721], ["Ga", 0.8333, 0.1667, 0.4721], ["N", 0.1667, 0.6667, 0.4589], ["N", 0.3333, 1.0, 0.4589], ["N", 0.1667, 0.1667, 0.4589], ["N", 0.3333, 0.5, 0.4589], ["N", 0.5, 0.8333, 0.4589], ["N", 0.5, 0.3333, 0.4589], ["N", 0.6667, 0.6667, 0.4589], ["N", 0.8333, 1.0, 0.4589], ["N", 0.6667, 0.1667, 0.4589], ["N", 0.8333, 0.5, 0.4589], ["N", 0.0, 0.8333, 0.4589], ["N", 1.0, 0.3333, 0.4589], ["Ga", 0.1667, 0.6667, 0.4185], ["Ga", 0.3333, 1.0, 0.4185], ["Ga", 0.1667, 0.1667, 0.4185], ["Ga", 0.3333, 0.5, 0.4185], ["Ga", 0.5, 0.8333, 0.4185], ["Ga", 0.5, 0.3333, 0.4185], ["Ga", 0.6667, 0.6667, 0.4185], ["Ga", 0.8333, 1.0, 0.4185], ["Ga", 0.6667, 0.1667, 0.4185], ["Ga", 0.8333, 0.5, 0.4185], ["Ga", 0.0, 0.8333, 0.4185], ["Ga", 1.0, 0.3333, 0.4185], ["N", 0.0, 0.5, 0.4053], ["N", 0.1667, 0.8333, 0.4053], ["N", 0.0, 0.0, 0.4053], ["N", 0.1667, 0.3333, 0.4053], ["N", 0.3333, 0.6667, 0.4053], ["N", 0.3333, 0.1667, 0.4053], ["N", 0.5, 0.5, 0.4053], ["N", 0.6667, 0.8333, 0.4053], ["N", 0.5, 0.0, 0.4053], ["N", 0.6667, 0.3333, 0.4053], ["N", 0.8333, 0.6667, 0.4053], ["N", 0.8333, 0.1667, 0.4053], ["Ga", 0.0, 0.5, 0.3648], ["Ga", 0.1667, 0.8333, 0.3648], ["Ga", 0.0, 0.0, 0.3648], ["Ga", 0.1667, 0.3333, 0.3648], ["Ga", 0.3333, 0.6667, 0.3648], ["Ga", 0.3333, 0.1667, 0.3648], ["Ga", 0.5, 0.5, 0.3648], ["Ga", 0.6667, 0.8333, 0.3648], ["Ga", 0.5, 0.0, 0.3648], ["Ga", 0.6667, 0.3333, 0.3648], ["Ga", 0.8333, 0.6667, 0.3648], ["Ga", 0.8333, 0.1667, 0.3648], ["N", 0.1667, 0.6667, 0.3516], ["N", 0.3333, 1.0, 0.3516], ["N", 0.1667, 0.1667, 0.3516], ["N", 0.3333, 0.5, 0.3516], ["N", 0.5, 0.8333, 0.3516], ["N", 0.5, 0.3333, 0.3516], ["N", 0.6667, 0.6667, 0.3516], ["N", 0.8333, 1.0, 0.3516], ["N", 0.6667, 0.1667, 0.3516], ["N", 0.8333, 0.5, 0.3516], ["N", 0.0, 0.8333, 0.3516], ["N", 1.0, 0.3333, 0.3516], ["H", 0.3333, 1.0, 0.3306], ["H", 0.1667, 0.1667, 0.3306], ["H", 0.3333, 0.5, 0.3306], ["H", 0.5, 0.8333, 0.3306], ["H", 0.6667, 0.6667, 0.3306], ["H", 0.6667, 0.1667, 0.3306], ["H", 0.8333, 0.5, 0.3306], ["H", 0.0, 0.8333, 0.3306], ["H", 1.0, 0.3333, 0.3306], ["Ga", 0.0099, 0.5109, 0.9955], ["Ga", 0.166, 0.8398, 0.0014], ["Ga", 0.9951, 0.9974, 0.0024], ["Ga", 0.169, 0.3345, 0.0055], ["Ga", 0.3372, 0.6719, 0.0002], ["Ga", 0.3388, 0.1643, 0.9958], ["Ga", 0.5031, 0.502, 0.9975], ["Ga", 0.6616, 0.8307, 0.0023], ["Ga", 0.5051, 0.0075, 0.9993], ["Ga", 0.68, 0.3442, 0.9979], ["Ga", 0.8361, 0.6681, 0.0019], ["Ga", 0.832, 0.1684, 0.0005], ["N", 0.1715, 0.6723, 0.0124], ["N", 0.3361, 0.0018, 0.0134], ["N", 0.1683, 0.1661, 0.0119], ["N", 0.336, 0.5028, 0.013], ["N", 0.4969, 0.8373, 0.0143], ["N", 0.5044, 0.3364, 0.0107], ["N", 0.668, 0.6646, 0.0136], ["N", 0.8312, 0.0023, 0.0144], ["N", 0.6703, 0.1738, 0.0136], ["N", 0.8453, 0.508, 0.0135], ["N", 0.9979, 0.8342, 0.0155], ["N", 0.0026, 0.3393, 0.0114], ["Ga", 0.1668, 0.6671, 0.0529], ["Ga", 0.3345, 0.0006, 0.0531], ["Ga", 0.168, 0.1652, 0.0536], ["Ga", 0.3358, 0.5021, 0.0539], ["Ga", 0.4989, 0.8347, 0.0539], ["Ga", 0.501, 0.3336, 0.0518], ["Ga", 0.667, 0.6657, 0.0537], ["Ga", 0.8326, 0.0004, 0.0541], ["Ga", 0.6663, 0.1676, 0.0533], ["Ga", 0.8348, 0.5005, 0.0533], ["Ga", 0.9994, 0.8325, 0.0548], ["Ga", 0.9985, 0.3348, 0.0533], ["N", 0.0, 0.5, 0.0668], ["N", 0.1667, 0.8333, 0.0668], ["N", 0.0, 0.0, 0.0668], ["N", 0.1667, 0.3333, 0.0668], ["N", 0.3333, 0.6667, 0.0668], ["N", 0.3333, 0.1667, 0.0668], ["N", 0.5, 0.5, 0.0668], ["N", 0.6667, 0.8333, 0.0668], ["N", 0.5, 0.0, 0.0668], ["N", 0.6667, 0.3333, 0.0668], ["N", 0.8333, 0.6667, 0.0668], ["N", 0.8333, 0.1667, 0.0668], ["Ga", 0.0, 0.5, 0.1073], ["Ga", 0.1667, 0.8333, 0.1073], ["Ga", 0.0, 0.0, 0.1073], ["Ga", 0.1667, 0.3333, 0.1073], ["Ga", 0.3333, 0.6667, 0.1073], ["Ga", 0.3333, 0.1667, 0.1073], ["Ga", 0.5, 0.5, 0.1073], ["Ga", 0.6667, 0.8333, 0.1073], ["Ga", 0.5, 0.0, 0.1073], ["Ga", 0.6667, 0.3333, 0.1073], ["Ga", 0.8333, 0.6667, 0.1073], ["Ga", 0.8333, 0.1667, 0.1073], ["N", 0.1667, 0.6667, 0.1205], ["N", 0.3333, 1.0, 0.1205], ["N", 0.1667, 0.1667, 0.1205], ["N", 0.3333, 0.5, 0.1205], ["N", 0.5, 0.8333, 0.1205], ["N", 0.5, 0.3333, 0.1205], ["N", 0.6667, 0.6667, 0.1205], ["N", 0.8333, 1.0, 0.1205], ["N", 0.6667, 0.1667, 0.1205], ["N", 0.8333, 0.5, 0.1205], ["N", 0.0, 0.8333, 0.1205], ["N", 1.0, 0.3333, 0.1205], ["Ga", 0.1667, 0.6667, 0.1609], ["Ga", 0.3333, 1.0, 0.1609], ["Ga", 0.1667, 0.1667, 0.1609], ["Ga", 0.3333, 0.5, 0.1609], ["Ga", 0.5, 0.8333, 0.1609], ["Ga", 0.5, 0.3333, 0.1609], ["Ga", 0.6667, 0.6667, 0.1609], ["Ga", 0.8333, 1.0, 0.1609], ["Ga", 0.6667, 0.1667, 0.1609], ["Ga", 0.8333, 0.5, 0.1609], ["Ga", 0.0, 0.8333, 0.1609], ["Ga", 1.0, 0.3333, 0.1609], ["N", 0.0, 0.5, 0.1741], ["N", 0.1667, 0.8333, 0.1741], ["N", 0.0, 0.0, 0.1741], ["N", 0.1667, 0.3333, 0.1741], ["N", 0.3333, 0.6667, 0.1741], ["N", 0.3333, 0.1667, 0.1741], ["N", 0.5, 0.5, 0.1741], ["N", 0.6667, 0.8333, 0.1741], ["N", 0.5, 0.0, 0.1741], ["N", 0.6667, 0.3333, 0.1741], ["N", 0.8333, 0.6667, 0.1741], ["N", 0.8333, 0.1667, 0.1741], ["Ga", 0.0, 0.5, 0.2145], ["Ga", 0.1667, 0.8333, 0.2145], ["Ga", 0.0, 0.0, 0.2145], ["Ga", 0.1667, 0.3333, 0.2145], ["Ga", 0.3333, 0.6667, 0.2145], ["Ga", 0.3333, 0.1667, 0.2145], ["Ga", 0.5, 0.5, 0.2145], ["Ga", 0.6667, 0.8333, 0.2145], ["Ga", 0.5, 0.0, 0.2145], ["Ga", 0.6667, 0.3333, 0.2145], ["Ga", 0.8333, 0.6667, 0.2145], ["Ga", 0.8333, 0.1667, 0.2145], ["N", 0.1667, 0.6667, 0.2277], ["N", 0.3333, 1.0, 0.2277], ["N", 0.1667, 0.1667, 0.2277], ["N", 0.3333, 0.5, 0.2277], ["N", 0.5, 0.8333, 0.2277], ["N", 0.5, 0.3333, 0.2277], ["N", 0.6667, 0.6667, 0.2277], ["N", 0.8333, 1.0, 0.2277], ["N", 0.6667, 0.1667, 0.2277], ["N", 0.8333, 0.5, 0.2277], ["N", 0.0, 0.8333, 0.2277], ["N", 1.0, 0.3333, 0.2277], ["H", 0.3333, 1.0, 0.2488], ["H", 0.1667, 0.1667, 0.2488], ["H", 0.3333, 0.5, 0.2488], ["H", 0.5, 0.8333, 0.2488], ["H", 0.6667, 0.6667, 0.2488], ["H", 0.6667, 0.1667, 0.2488], ["H", 0.8333, 0.5, 0.2488], ["H", 0.0, 0.8333, 0.2488], ["H", 1.0, 0.3333, 0.2488], ["O", 0.9673, 0.4423, 0.8472], ["Ga", 0.8821, 0.0779, 0.748], ["Ga", 0.2538, 0.4664, 0.7879], ["O", 0.3286, 0.1395, 0.9597], ["Ga", 0.9522, 0.7657, 0.8122], ["Ga", 0.3029, 0.5453, 0.884], ["Ga", 0.1629, 0.7991, 0.6878], ["O", 0.1207, 0.4091, 0.6868], ["N", 0.4692, 0.6275, 0.8657], ["N", 0.1452, 0.9233, 0.7359], ["N", 0.0458, 0.5595, 0.9561], ["N", 0.7523, 0.3739, 0.9617], ["Si", 0.5048, 0.0039, 0.6921], ["O", 0.3452, 0.9372, 0.7076], ["O", 0.4586, 0.3681, 0.6655], ["O", 0.6336, 0.287, 0.6209], ["Ga", 0.2589, 0.036, 0.8177], ["O", 0.7796, 0.5042, 0.8599], ["Si", 0.9868, 0.8377, 0.9515], ["O", 0.9119, 0.4346, 0.7115], ["O", 0.9029, 0.5763, 0.8107], ["Si", 0.2112, 0.6535, 0.9392], ["Ga", 0.7169, 0.3209, 0.6576], ["Ga", 0.3451, 0.557, 0.6329], ["N", 0.2839, 0.6113, 0.8148], ["O", 0.6922, 0.6253, 0.8942], ["Ga", 0.8713, 0.8732, 0.6833], ["Ga", 0.2095, 0.6423, 0.7479], ["Ga", 0.6906, 0.1965, 0.9457], ["Si", 0.8947, 0.3937, 0.745], ["O", 0.4069, 0.0796, 0.9069], ["N", 0.3102, 0.6818, 0.6162], ["O", 0.3126, 0.2236, 0.8726], ["O", 0.5231, 0.0487, 0.962], ["O", 0.8163, 0.1421, 0.9624], ["O", 0.1148, 0.9002, 0.7951], ["Ga", 0.9941, 0.6322, 0.6321], ["O", 0.4329, 0.1051, 0.7507], ["O", 0.8697, 0.6693, 0.9605], ["O", 0.7274, 0.4902, 0.6651], ["O", 0.5299, 0.7043, 0.9158], ["N", 0.2646, 0.2089, 0.6958], ["Ga", 0.7785, 0.5457, 0.7795], ["Si", 0.4826, 0.357, 0.7982], ["O", 0.9888, 0.0304, 0.8748], ["O", 0.1652, 0.6523, 0.7097], ["N", 0.5132, 0.1511, 0.6729], ["N", 0.627, 0.8195, 0.9651], ["N", 0.5517, 0.0132, 0.8108], ["Ga", 0.6714, 0.5935, 0.6404], ["O", 0.2762, 0.8161, 0.9343], ["N", 0.8759, 0.0416, 0.8242], ["Si", 0.3112, 0.9553, 0.7418], ["Si", 0.4564, 0.5974, 0.7384], ["Ga", 0.6181, 0.5166, 0.6933], ["O", 0.9836, 0.4744, 0.6153], ["Si", 0.5677, 0.1613, 0.8273], ["Si", 0.969, 0.9995, 0.9082], ["O", 0.0885, 0.3175, 0.8048], ["Si", 0.6941, 0.7683, 0.7772], ["Ga", 0.0019, 0.3295, 0.6356], ["Ga", 0.2933, 0.3034, 0.842], ["N", 0.1903, 0.3796, 0.8633], ["Ga", 0.1228, 0.4555, 0.8351], ["O", 0.8537, 0.5344, 0.9137], ["Si", 0.8683, 0.9331, 0.8508], ["N", 0.3047, 0.1389, 0.6224], ["O", 0.9918, 0.9879, 0.6163], ["N", 0.4927, 0.5104, 0.6199], ["O", 0.9327, 0.9854, 0.7161], ["Ga", 0.6924, 0.9692, 0.8073], ["O", 0.5462, 0.908, 0.6735], ["O", 0.884, 0.2431, 0.7472], ["O", 0.1581, 0.1389, 0.8224], ["O", 0.3404, 0.6506, 0.9602], ["O", 0.6787, 0.1725, 0.9093], ["O", 0.5585, 0.3387, 0.7102], ["N", 0.4536, 0.9693, 0.6165], ["Si", 0.5538, 0.1835, 0.893], ["O", 0.2965, 0.8471, 0.6609], ["O", 0.4958, 0.5351, 0.9607], ["O", 0.7237, 0.3009, 0.8216], ["N", 0.7103, 0.9286, 0.764], ["N", 0.297, 0.5306, 0.7522], ["O", 0.2753, 0.8917, 0.8312], ["O", 0.8348, 0.6466, 0.6188], ["Ga", 0.1649, 0.228, 0.8872], ["O", 0.8653, 0.0032, 0.6607], ["Ga", 0.1229, 0.0343, 0.7083], ["O", 0.495, 0.7446, 0.7216], ["O", 0.2131, 0.5655, 0.9126], ["O", 0.9132, 0.8194, 0.8435], ["Ga", 0.3445, 0.3204, 0.6331], ["O", 0.3795, 0.5761, 0.6701], ["O", 0.7198, 0.8501, 0.8679], ["O", 0.6345, 0.4862, 0.8046], ["N", 0.188, 0.361, 0.6239], ["O", 0.9314, 0.9373, 0.9661], ["O", 0.8764, 0.1491, 0.616], ["N", 0.0211, 0.0877, 0.7717], ["Ga", 0.5337, 0.7436, 0.6831], ["Si", 0.0277, 0.1407, 0.8048], ["Si", 0.8379, 0.4508, 0.8349], ["N", 0.7514, 0.4016, 0.7561], ["O", 0.0362, 0.6058, 0.6677], ["Si", 0.4313, 0.2435, 0.688], ["N", 0.4408, 0.2031, 0.8152], ["O", 0.0324, 0.5214, 0.7604], ["O", 0.4517, 0.3449, 0.7657], ["O", 0.5956, 0.3492, 0.8968], ["Si", 0.8523, 0.9963, 0.6283], ["N", 0.1448, 0.8112, 0.618], ["O", 0.6016, 0.0451, 0.7195], ["Ga", 0.2809, 0.3979, 0.6931], ["O", 0.8764, 0.3166, 0.6613], ["O", 0.1291, 0.8707, 0.9659], ["N", 0.0642, 0.8998, 0.6751], ["Si", 0.7285, 0.5006, 0.8911], ["Si", 0.6127, 0.7101, 0.8859], ["Si", 0.0485, 0.5055, 0.6923], ["N", 0.6866, 0.7023, 0.6768], ["Ga", 0.0254, 0.9211, 0.7643], ["Ga", 0.4657, 0.6462, 0.8278], ["Ga", 0.3646, 0.8453, 0.8056], ["Ga", 0.4664, 0.1222, 0.6335], ["Si", 0.5069, 0.6774, 0.9488], ["O", 0.8129, 0.9598, 0.9153], ["O", 0.0872, 0.1509, 0.9198], ["O", 0.4536, 0.4981, 0.7132], ["Si", 0.311, 0.8244, 0.6287], ["O", 0.9957, 0.8727, 0.9191], ["O", 0.5946, 0.6378, 0.7562], ["N", 0.8453, 0.752, 0.7778], ["Si", 0.8788, 0.5222, 0.9462], ["N", 0.6147, 0.7669, 0.8071], ["O", 0.7135, 0.8635, 0.6159], ["O", 0.557, 0.1472, 0.8607], ["Ga", 0.5631, 0.2887, 0.748], ["Ga", 0.5455, 0.9079, 0.7464], ["Ga", 0.7774, 0.9682, 0.9503], ["O", 0.378, 0.4174, 0.8111], ["Ga", 0.3546, 0.0086, 0.9408], ["Ga", 0.1311, 0.9639, 0.6372], ["N", 0.3427, 0.8344, 0.7605]]}, "definitions": "The barrier for holes is the channel's valence edge less the insulator's, and that for electrons is the insulator's conduction edge less the channel's. By our own rule, the glass's valence edge passes over one filled level for every 20 anions, which in oxides usually puts it 0.2 to 0.7 eV under the highest, and with nitrogen can put it further. Its conduction edge passes over up to as many empty levels that are spread over fewer than ten atoms.", "run_times": ["r²SCAN and HSE06 on the channel's crystal (4 atoms): 11 s on 16 vCPUs (Intel Xeon).", "melt, quench and vibrations of the glass with PET-MAD, 6 runs (124 atoms): 1,960 to 2,865 s each on 4 vCPUs (AMD EPYC).", "r²SCAN relaxation of the glass in the DFT code, 6 runs (124 atoms): 191 to 854 s each on 16 vCPUs (AMD EPYC, Intel Xeon).", "levels of the glass in the DFT code, once with HSE06 and twice with dielectric-dependent PBE0, 6 runs (124 atoms): 602 to 802 s each on 16 vCPUs (Intel Xeon).", "melt and quench of the insulator on the channel with PET-MAD, 10 runs (312 atoms): 718 to 1,757 s each on 16 vCPUs (AMD EPYC, Intel Xeon).", "r²SCAN relaxation of the stack in the DFT code, 10 runs (402 atoms): 691 to 1,181 s each on 16 vCPUs (AMD EPYC, Intel Xeon)."]}